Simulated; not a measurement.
{"material": "amorphous Si₇₉Al₂₁ oxynitride with 70% N", "nominal_atomic_percent": {"Al": 8.74, "N": 40.88, "O": 17.52, "Si": 32.87}, "how_its_cells_were_made": "The learned potential PET-MAD-S 1.6 cooled 6 melts of about 100 atoms (starting temperature 3700 to 4300 K) at 81 to 94 K/ps, with its pressure corrected to DFT's, to 45% of their starting temperature, and then to 300 K in a few ps. VASP, in r²SCAN+rVV10 without spin, then relaxed each glass's atoms and volume at 0 K. Springs kept the hot anions from pairing. So fast a quench leaves more disorder than a real glass has, and the composition may really crystallise or unmix.", "cell": "Number 1 of 6. One cell's values scatter about the glass's.", "atoms_in_the_cell": {"Al": 9, "N": 41, "O": 18, "Si": 33}, "structure": {"method": "A learned potential's quench, last relaxed in r²SCAN+rVV10 by our DFT code.", "cubic_cell_side_angstrom": 10.559, "positions_angstrom": {"Al": [[7.81, 5.13, 4.89], [6.22, 9.01, 2.24], [4.88, 10.15, 9.72], [5.24, 2.12, 3.86], [1.28, 9.17, 5.22], [9.64, 10.05, 9.9], [5.36, 2.49, 7.2], [10.5, 4.24, 9.35], [2.36, 6.21, 4.53]], "N": [[1.51, 5.0, 10.43], [2.36, 4.5, 5.07], [2.74, 1.66, 9.78], [10.26, 3.35, 0.39], [9.5, 5.87, 9.42], [9.7, 9.07, 5.09], [5.69, 8.74, 0.37], [0.28, 5.02, 7.45], [8.08, 5.09, 2.91], [9.47, 5.94, 4.92], [2.58, 3.76, 7.89], [9.61, 7.56, 7.24], [3.5, 6.77, 0.67], [6.78, 2.38, 3.0], [9.26, 1.68, 2.25], [6.26, 7.36, 3.02], [3.81, 1.48, 7.18], [8.17, 0.87, 5.01], [3.93, 0.98, 3.5], [1.34, 2.1, 3.4], [7.72, 6.87, 0.74], [7.67, 9.96, 2.86], [0.56, 4.7, 2.99], [7.11, 1.74, 7.53], [5.95, 5.28, 4.81], [7.27, 8.91, 6.45], [4.77, 9.6, 7.95], [1.87, 9.99, 6.74], [0.39, 3.19, 5.74], [5.5, 4.89, 2.03], [8.24, 3.64, 5.81], [0.77, 10.29, 9.42], [1.61, 0.69, 1.45], [4.48, 9.64, 5.45], [8.71, 1.12, 10.02], [9.43, 0.15, 7.51], [1.21, 7.35, 5.27], [4.33, 3.99, 10.09], [5.19, 4.39, 7.39], [9.11, 7.51, 2.93], [3.27, 9.61, 10.56]], "O": [[5.84, 2.32, 5.47], [5.1, 7.2, 6.61], [4.4, 9.13, 2.51], [7.31, 7.89, 8.86], [10.17, 6.05, 1.37], [9.59, 8.47, 10.54], [7.35, 6.11, 6.84], [3.61, 2.61, 1.61], [7.6, 3.37, 0.72], [5.69, 6.11, 9.97], [3.76, 6.54, 3.62], [5.24, 1.24, 10.34], [1.07, 1.7, 7.73], [3.38, 6.11, 8.67], [9.42, 3.03, 8.17], [1.24, 7.27, 9.02], [2.24, 9.53, 3.85], [10.38, 10.05, 2.86]], "Si": [[6.99, 3.89, 2.13], [3.61, 10.36, 6.87], [9.15, 9.12, 3.36], [0.67, 0.13, 7.78], [8.56, 1.53, 8.37], [7.95, 1.09, 3.23], [5.5, 8.81, 6.61], [2.57, 2.1, 8.15], [2.69, 1.57, 2.47], [3.99, 8.42, 0.9], [2.03, 0.2, 10.43], [7.47, 2.16, 5.9], [9.31, 6.89, 0.18], [10.51, 6.55, 8.29], [4.74, 5.36, 0.52], [3.94, 4.61, 8.5], [5.75, 5.7, 6.45], [7.67, 6.74, 2.39], [8.93, 2.37, 0.68], [5.27, 6.03, 3.45], [10.12, 7.33, 5.59], [8.57, 10.05, 6.05], [1.6, 4.19, 6.57], [0.54, 4.61, 1.19], [1.11, 3.57, 4.23], [4.07, 2.37, 0.04], [3.78, 9.89, 3.91], [2.33, 6.37, 9.91], [9.78, 5.84, 3.19], [7.9, 7.57, 7.38], [0.28, 1.01, 2.48], [6.57, 7.42, 10.22], [9.68, 3.82, 6.65]]}}, "density": {"method": "The volume that VASP's r²SCAN+rVV10 gave after the learned potential's quench.", "known_error": "It was 4% from the measured density (root mean square) in 45 oxide glasses and dense films.", "g_per_cm3": 2.87}, "thermal_conductivity": {"method": "Calculated by the harmonic theory of Allen and Feldman, in r²SCAN+rVV10 without spin, by our plane-wave PAW DFT code. That relaxed the cell's atoms again at its volume, to 0.003 eV/Å, and found its force constants by perturbation theory, at 500 eV and Γ. They were interpolated to 4×4×4 wavevectors, with the long-ranged forces of the Born charges. A mode's diffusivity sums its couplings to the others by the heat flux, and we gave that sum's delta function a Gaussian's standard deviation of 1.7 meV, which is four spacings of the lower half of the modes. The modes have Bose–Einstein statistics, and the structure is frozen at every temperature. Anharmonicity, the long free paths of sound waves, any electrons' heat and a film's interfaces are left out.", "known_error": "It usually reads low, and it failed its check on films. For about 55 bulk oxide glasses at room temperature, it gave a median 0.8 of the measured value, and 0.65 to 1.1 for eight in ten. About a quarter of those were measured as diffusivities, which we multiplied by our own heat capacities. For 19 oxide and nitride films the median was 0.8 too, but that range was 0.5 to 1.6, and it predicted the changes between one laboratory's films no better than assuming none. In–Zn and In–Ga–Zn oxides read 0.45 to 0.75, and no oxide of Hf or Zr could be checked. Other temperatures are nearly unchecked, and the cold values can be much lower still, as Si₃N₄'s was at 100 K.", "cautions": ["Some of these results are doubtful; see the notes after them."], "at_300_k_w_per_m_k": 1.24, "along_x_y_and_z_at_300_k_w_per_m_k": [1.2, 1.21, 1.31], "by_temperature_w_per_m_k": {"100 K": 0.473, "150 K": 0.746, "200 K": 0.957, "250 K": 1.12, "300 K": 1.24, "400 K": 1.4, "500 K": 1.51, "600 K": 1.57}, "notes_on_the_results": {"cautions": ["In this cell, halving or doubling the Gaussian changes the value at 100 K by 14%."]}}, "dielectric_response": {"method": "Perturbation theory in r²SCAN+rVV10 by our DFT code, on a shifted 2×2×2 mesh, with the ions' part from the harmonic modes at Γ. One soft mode can dominate that part in a cell.", "known_error": "These weren't themselves checked against measurements. In 356 oxide cells both constants were a median 2% above those of a method in VASP, whose static constant erred by about 25% against measured oxides. That one was 1.6 to 1.8 times too high for five of nine films with much La or Zr, and only 0.4 to 0.6 of the four highest measured constants, those of Nb₂O₅, SrTa₂O₆, LaLuO₃ and a bismuth borate.", "electronic_dielectric_constant": 3.52, "static_dielectric_constant": 7.61, "mean_born_charges_e": {"Al": 2.75, "N": -2.32, "O": -1.96, "Si": 3.2}}, "run_times": ["r²SCAN+rVV10 relaxation, perturbation theory with a field and Allen–Feldman sums in our DFT code (101 atoms): 346 s on 16 vCPUs (AMD EPYC)."]}